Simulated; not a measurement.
{"series": "Capture at the levels of Sb_Al in α-Al₂O₃", "what_changes": "the charge", "about": "These values are gathered from the members' own records, and the series may have further members that aren't given here. A pair of members is compared in the methods that have both. The methods disagree on it if two put it in opposite orders, each by more than any stated margin, and it's otherwise too close to tell if one is within that margin. Signs are counted likewise. A percentage is null where the mean size is within the margin. Agreement between methods doesn't show that they're right.", "quantities": [{"quantity": "the level above the valence band, in eV", "methods_and_checks": ["DFT, in supercells of 120 to 224 sites, with the screened hybrid HSE06, r²SCAN with 1/ε∞ of exact exchange (DD-r²SCAN), the middle-range hybrid HISS and plain r²SCAN. Each has its own band edges and its own curves, along the line between the two charges' minima. A small v is a vacancy. HSE06's levels passed their lab check, missing 55 measured ones, mostly in Si, Ge and GaN, by 0.13 eV on average (10% of the gap), while HISS's and r²SCAN's failed it. HSE06's differences within a host missed by 0.14 eV, nearly their own mean size, its only three in oxides were about 0.4 eV too shallow, and no gate oxide or silicon nitride was checked."], "members": [{"member": "(+2/+1)", "note": "+1 is never the stable charge.", "HSE06": 4.36, "DD-r²SCAN": 5.58, "HISS": 5.22, "r²SCAN": 3.5}, {"member": "(+1/0)", "note": "+1 is never the stable charge.", "HSE06": 4.06, "DD-r²SCAN": 5.26, "HISS": 4.77, "r²SCAN": 3.32}, {"member": "(0/-1)", "HSE06": 6.8, "DD-r²SCAN": 7.81, "HISS": 7.45, "r²SCAN": 6.03}, {"member": "(-1/-2)", "HSE06": 6.94, "DD-r²SCAN": 8.07, "HISS": 7.61, "r²SCAN": 6.25}], "agreement": {"margin": 0.03, "all methods": {"on_each_member's_sign": {"agree": 4, "disagree": 0}, "on_each_pair's_order": {"agree": 6, "disagree": 0}}, "DD-r²SCAN against HSE06": {"on_each_member's_sign": {"agree": 4, "disagree": 0}, "on_each_pair's_order": {"agree": 6, "disagree": 0}, "mean_difference": 1.14, "mean_absolute_difference_as_percent_of_the_mean_size": 20.6, "mean_absolute_difference_in_changes_between_members_as_percent_of_their_mean_size": 6.3}, "HISS against HSE06": {"on_each_member's_sign": {"agree": 4, "disagree": 0}, "on_each_pair's_order": {"agree": 6, "disagree": 0}, "mean_difference": 0.722, "mean_absolute_difference_as_percent_of_the_mean_size": 13.0, "mean_absolute_difference_in_changes_between_members_as_percent_of_their_mean_size": 6.0}, "r²SCAN against HSE06": {"on_each_member's_sign": {"agree": 4, "disagree": 0}, "on_each_pair's_order": {"agree": 6, "disagree": 0}, "mean_difference": -0.765, "mean_absolute_difference_as_percent_of_the_mean_size": 13.8, "mean_absolute_difference_in_changes_between_members_as_percent_of_their_mean_size": 4.9}}}, {"quantity": "the mean of the two charges' relaxation energies, in eV", "methods_and_checks": ["DFT, in supercells of 120 to 224 sites, with the screened hybrid HSE06, r²SCAN with 1/ε∞ of exact exchange (DD-r²SCAN), the middle-range hybrid HISS and plain r²SCAN. Each has its own band edges and its own curves, along the line between the two charges' minima. A small v is a vacancy. These missed their lab check: 20 in HSE06, mostly in GaN, were too large by 0.17 eV on average (53% of their mean), as an offset and not a factor, though changes within a host were good to 28%."], "members": [{"member": "(+2/+1)", "note": "+1 is never the stable charge.", "HSE06": 1.91, "DD-r²SCAN": 2.11, "HISS": 2.11, "r²SCAN": 1.85}, {"member": "(+1/0)", "note": "+1 is never the stable charge.", "HSE06": 1.5, "DD-r²SCAN": 1.61, "HISS": 1.64, "r²SCAN": 1.44}, {"member": "(0/-1)", "note": "HSE06's and r²SCAN's rest on an extended curve.", "HSE06": 1.82, "DD-r²SCAN": 2.07, "HISS": 2.02, "r²SCAN": 1.78}, {"member": "(-1/-2)", "HSE06": 1.53, "DD-r²SCAN": 1.62, "HISS": 1.63, "r²SCAN": 1.5}], "agreement": {"margin": 0.03, "all methods": {"on_each_member's_sign": {"agree": 4, "disagree": 0}, "on_each_pair's_order": {"agree": 5, "disagree": 0}}, "DD-r²SCAN against HSE06": {"on_each_member's_sign": {"agree": 4, "disagree": 0}, "on_each_pair's_order": {"agree": 5, "disagree": 0}, "mean_difference": 0.162, "mean_absolute_difference_as_percent_of_the_mean_size": 9.6, "mean_absolute_difference_in_changes_between_members_as_percent_of_their_mean_size": 37.5}, "HISS against HSE06": {"on_each_member's_sign": {"agree": 4, "disagree": 0}, "on_each_pair's_order": {"agree": 5, "disagree": 0}, "mean_difference": 0.16, "mean_absolute_difference_as_percent_of_the_mean_size": 9.5, "mean_absolute_difference_in_changes_between_members_as_percent_of_their_mean_size": 23.7}, "r²SCAN against HSE06": {"on_each_member's_sign": {"agree": 4, "disagree": 0}, "on_each_pair's_order": {"agree": 5, "disagree": 0}, "mean_difference": -0.0475, "mean_absolute_difference_as_percent_of_the_mean_size": 2.8, "mean_absolute_difference_in_changes_between_members_as_percent_of_their_mean_size": 7.2}}}, {"quantity": "the classical barrier to capturing an electron, in eV, where the level is in the gap and the curves give one under 2.5", "methods_and_checks": ["DFT, in supercells of 120 to 224 sites, with the screened hybrid HSE06, r²SCAN with 1/ε∞ of exact exchange (DD-r²SCAN), the middle-range hybrid HISS and plain r²SCAN. Each has its own band edges and its own curves, along the line between the two charges' minima. A small v is a vacancy. These missed their lab check: half of 16 in HSE06 were 0.12 to 2.3 eV where the measured activation energy is under 0.09, so a high one doesn't show that the real capture is slow."], "members": [{"member": "(+2/+1)", "note": "+1 is never the stable charge. HSE06's, DD-r²SCAN's, HISS's and r²SCAN's rest on an extended curve."}, {"member": "(+1/0)", "note": "+1 is never the stable charge. HSE06's rests on an extended curve."}, {"member": "(0/-1)", "note": "HSE06's and r²SCAN's rest on an extended curve.", "HSE06": 0.05, "DD-r²SCAN": 0.0, "HISS": 0.0, "r²SCAN": 0.08}, {"member": "(-1/-2)", "HSE06": 0.02, "DD-r²SCAN": 0.05, "HISS": 0.01, "r²SCAN": 0.07}]}, {"quantity": "the classical barrier to capturing a hole, in eV, where the level is in the gap and the curves give one under 2.5", "methods_and_checks": ["DFT, in supercells of 120 to 224 sites, with the screened hybrid HSE06, r²SCAN with 1/ε∞ of exact exchange (DD-r²SCAN), the middle-range hybrid HISS and plain r²SCAN. Each has its own band edges and its own curves, along the line between the two charges' minima. A small v is a vacancy. These missed their lab check: half of 16 in HSE06 were 0.12 to 2.3 eV where the measured activation energy is under 0.09, so a high one doesn't show that the real capture is slow."], "members": [{"member": "(+2/+1)", "note": "+1 is never the stable charge."}, {"member": "(+1/0)", "note": "+1 is never the stable charge."}, {"member": "(0/-1)", "note": "HSE06's is over 2.5."}, {"member": "(-1/-2)", "note": "HSE06's is over 2.5."}]}]}